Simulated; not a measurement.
{"formula": "C18H12CuN2O2", "space_group": "P2_1/c", "property": "magnetic ground state among collinear orders", "method": {"name": "r²SCAN+rVV10", "program": "dft", "known_error": "On insulators without a U in our tests, it told rightly whether a magnet has a net moment or is an antiferromagnet in 124 of 135, missed measured ordered moments by 0.4 μB on average, and gave an order to 9 of 22 that really have none. Its competing phases and elements may have used any of our builds. Put on one zero, their energies agreed within 0.13 meV per atom in nine of ten, but about one magnetic run in fifty ended in another state."}, "notes": ["The moments are spins alone, and a site's is that within a sphere whose radius is about 0.4 of its atom's shortest bond.", "r²SCAN binds monovalent Cu in oxides too weakly against divalent Cu and the metal, by about 0.1 eV for each Cu atom in our test against measurement. So it makes Cu₂O unstable against CuO and Cu, though the real one is stable.", "Without a U, the gap in r²SCAN+rVV10 of a compound with moments on an open d shell can be several times too narrow."], "caution": "Some of these results are doubtful; see the notes after them.", "values": {"magnetic_order": "ferromagnetic", "kind_of_order_is_decided_in_this_method": false, "net_moment_μB_per_formula_unit": 1.0, "magnetisation_T": 0.036, "site_moments_μB": {"N": 0.05, "Cu": 0.65, "O": 0.07}, "list_of_orders": [{"order": "spins opposed in none of the Cu–Cu pairs at 5.03 Å, all at 7.95 Å and none at 9.31 Å", "energy_meV_per_magnetic_atom": -0.1}, {"order": "spins opposed in none of the Cu–Cu pairs at 5.03 Å, all at 7.95 Å and all at 9.31 Å", "energy_meV_per_magnetic_atom": -0.1}, {"order": "spins opposed in none of the Cu–Cu pairs at 5.03 Å, half at 7.95 Å and half at 9.31 Å", "energy_meV_per_magnetic_atom": 0.0}, {"order": "spins opposed in all of the Cu–Cu pairs at 5.03 Å, half at 7.95 Å and half at 9.31 Å", "energy_meV_per_magnetic_atom": 0.0}, {"order": "parallel spins", "energy_meV_per_magnetic_atom": 0}]}, "structure": {"cell": {"a": 9.912, "b": 5.032, "c": 15.077, "beta": 119.99}, "sites": [["N", "4e", 0.1225, 0.2271, 0.962], ["H", "4e", 0.0619, 0.0806, 0.8201], ["H", "4e", 0.2297, 0.0989, 0.2925], ["H", "4e", 0.2363, 0.5907, 0.263], ["H", "4e", 0.3899, 0.7292, 0.9305], ["H", "4e", 0.4176, 0.5865, 0.7542], ["H", "4e", 0.4617, 0.576, 0.6076], ["Cu", "2a", 0, 0, 0], ["C", "4e", 0.1323, 0.2267, 0.8778], ["C", "4e", 0.1784, 0.1014, 0.6219], ["C", "4e", 0.2043, 0.0925, 0.5368], ["C", "4e", 0.2282, 0.0928, 0.3638], ["C", "4e", 0.2568, 0.586, 0.1989], ["C", "4e", 0.3047, 0.5963, 0.0297], ["C", "4e", 0.3144, 0.5888, 0.9395], ["C", "4e", 0.358, 0.7293, 0.6927], ["C", "4e", 0.3837, 0.7216, 0.6108], ["O", "4e", 0.0813, 0.2213, 0.121]], "relaxed_in": "r²SCAN+rVV10", "starting_structure": "a measured one from the Crystallography Open Database"}, "ground_state": {"method": "r²SCAN+rVV10", "program": "dft", "energy_above_hull_meV_per_atom": 205}, "notes_on_the_results": {"notes": ["By their coarse meshes of k-points, the list's energies can be several meV off.", "The lowest orders that were compared lie within 1 meV per magnetic atom of each other, so in this method the crystal would order only below about 10 K, if at all, unless other pairs of spins couple more strongly.", "The magnetic order is undecided, since the lowest states are too close to rank with confidence. One of them has opposed spins and no net moment, and the values are for another.", "No state is clearly lower than this one, of those found from seven collinear starts. The list's distances and energies, per Cu, are from rougher runs with fewer k-points, on the structure relaxed from parallel spins. With the two compared states relaxed and with the full k-points, the lowest of them lies 0.1 meV per Cu below this state, which is too little to count. The list leaves out further states, from 0.0 up."]}}